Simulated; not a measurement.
{"formula": "Sr3CuSn3", "space_group": "C2/m", "property": "orbital make-up of the electronic states", "method": {"name": "r²SCAN, with Löwdin's projections of the states", "program": "our DFT code", "known_error": "In our tests on 61 crystals, our DFT code and VASP agreed within 0.05 eV on a centre and 1 point on a share nine times in ten, but another choice of orbitals often changes a share by 10 to 60% of itself, and typically moves a centre by 0.1 eV, or by 0.3 for an early metal's d and 0.7 for a metal's p."}, "notes": ["Our DFT code projects the states on free atoms' orbitals, made orthogonal by Löwdin's method, and our own script averages over energy, so counts and shares are approximate.", "A shell's centre is the mean energy of the middle 80% of its filled states, over all its element's atoms, and its marks are the means around their 10% and 90% points. Its count includes its share of the bonds, so a formally empty shell has one too.", "Energies are from the Fermi level, and states are counted down to −12 eV, or −17 for Sn 5s and Sn 5p. A shell may have gaps between its marks, so its centre is a mean and needn't be a level. Weight in a distant band can pull a mark far out, and the centre too.", "Densities of states are of both spins, and are converged to about 5%, except beside narrow peaks and in dips. Those at the Fermi level are averaged over about 0.1 eV, so beside a steep edge they take in its tail.", "The rest of the states lies in shells that aren't named, such as most elements' outer s, or in no orbital, as between the atoms. Most metals' empty p shells aren't projected on, so their neighbours' counts and shares take in part of that weight.", "The empty d shell of Sr is projected on for the shares, and not for the counts.", "The d shell of Sr is wide enough to take in part of the neighbours' states, so its weight at the Fermi level can be too high.", "These states are calculated without spin–orbit coupling, which would split Sn 5p."], "values": {"filled_shells": {"Cu 3d": {"electrons_per_atom": 9.8, "centre_eV": -2.64, "lower_mark_eV": -3.0, "upper_mark_eV": -2.0}, "Sn 5s": {"electrons_per_atom": 1.6, "centre_eV": -7.12, "lower_mark_eV": -8.6, "upper_mark_eV": -3.9}, "Sn 5p": {"electrons_per_atom": 3.6, "centre_eV": -1.79, "lower_mark_eV": -4.2, "upper_mark_eV": -0.5}}, "states_at_the_fermi_level_per_eV_per_atom": 0.29, "mean_states_per_eV_per_atom_in_ranges_from_the_fermi_level": {"−1.5 to 0 eV": 0.65, "−0.3 to 0 eV": 0.38, "0 to 0.3 eV": 0.23, "0 to 1.5 eV": 0.43}, "shares_at_the_fermi_level_percent": {"Sn 5p": 52, "Sr 4d": 35, "Cu 3d": 6, "Sn 5s": 2, "the rest": 6}, "states_at_the_fermi_level_per_eV_per_atom_of_its_element": {"Sr 4d": 0.24, "Cu 3d": 0.12, "Sn 5s": 0.015, "Sn 5p": 0.35}}, "structure": {"cell": {"a": 11.753, "b": 4.867, "c": 15.935, "beta": 110.83}, "sites": [["Sr", "4i", 0.0414, 0, 0.3874], ["Sr", "4i", 0.096, 0, 0.9184], ["Sr", "4i", 0.2494, 0, 0.2343], ["Cu", "4i", 0.2518, 0, 0.6014], ["Sn", "4i", 0.3597, 0, 0.4594], ["Sn", "4i", 0.386, 0, 0.9224], ["Sn", "4i", 0.4518, 0, 0.7592]], "relaxed_in": "r²SCAN", "starting_structure": "a calculated one from the Alexandria database"}, "ground_state": {"method": "r²SCAN", "program": "our DFT code", "energy_above_hull_meV_per_atom": 43, "magnetic_order": "none"}, "notes_on_the_results": {"notes": ["Within 1.5 eV of the Fermi level the density of states, per eV and atom and averaged over about 0.1 eV, is highest (0.86) at −1.15 eV. Within 1.5 eV of the Fermi level it is lowest (0.18) at +0.45 eV."]}, "run_times": {"this_property": ["Our DFT code, r²SCAN single point with density of states, 2 runs (14 atoms, 8×8×8 k-mesh, 15×15×15 k-mesh for the density of states): 4.9 to 5.3 min each on 16 vCPUs (AMD EPYC).", "Of these, the runs added for the analysis of the shells (methods run: r²SCAN) used 85 vCPU-minutes.", "Of these, the runs added for the analysis of the Fermi level (methods run: r²SCAN) used 78 vCPU-minutes.", "A calculation may also rest on runs that weren't added for it."]}}